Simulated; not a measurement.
{"formula": "Y4C2TeS", "space_group": "P-6m2", "property": "Bader charges", "method": {"name": "r²SCAN, with Bader's analysis of the density", "program": "our DFT code", "known_error": "In our tests on over 100 crystals, our DFT code's and VASP's mean charges of an element differed by 0.01 e in the median, and by about 0.3 e at most, in perchlorates, where our DFT code's match a calculation with all the electrons."}, "notes": ["Sites are numbered by element in the order of the structure's list, and are given only where an element's atoms differ by 0.05 e or more.", "A Bader charge is not an oxidation state: in a salt it's usually smaller, and in an alloy it also counts how the atoms share the space.", "Our own script averages the atoms' charges, and gives any maximum of the density on a bond between two like atoms of a non-metal or metalloid to those atoms.", "Electrons between the atoms, as in an electride, count as an atom's unless the density has a maximum there.", "The values leave out spin–orbit coupling."], "values": {"mean_charges_e": {"Y": 1.84, "C": -2.3, "Te": -1.28, "S": -1.48}, "charges_of_unlike_sites_e": {"Y1": 1.88, "Y2": 1.8}, "mean_basin_volumes_Å3": {"Y": 14.8, "C": 21.8, "Te": 35.5, "S": 27.9}}, "structure": {"cell": {"a": 3.773, "c": 13.478}, "sites": [["Y", "2g", 0, 0, 0.3617], ["Y", "2h", "1/3", "2/3", 0.1651], ["C", "2i", "2/3", "1/3", 0.2622], ["Te", "1a", 0, 0, 0], ["S", "1d", "1/3", "2/3", 0.5]], "relaxed_in": "r²SCAN", "starting_structure": "a calculated one from the Open Quantum Materials Database"}, "ground_state": {"method": "r²SCAN", "program": "our DFT code", "energy_above_hull_meV_per_atom": 23, "magnetic_order": "none"}, "run_times": {"this_property": ["Our DFT code, r²SCAN single point with Bader charges (8 atoms, 676 k-points): 19 s on 4 vCPUs (AMD EPYC)."]}}